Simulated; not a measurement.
{"series": "Si(CH3)3(OC(CH3)(CHC(CH3)(O)))*, on the clean faces of conductors", "what_changes": "the face", "about": "These values are gathered from the members' own records, and the series may have further members that aren't given here. A pair of members is compared in the methods that have both. The methods disagree on it if two put it in opposite orders, each by more than any stated margin, and it's otherwise too close to tell if one is within that margin. Signs are counted likewise. A percentage is null where the mean size is within the margin. Agreement between methods doesn't show that they're right.", "quantities": [{"quantity": "the energy of Si(CH3)3(OC(CH3)(CHC(CH3)(O)))(g) → Si(CH3)3(OC(CH3)(CHC(CH3)(O)))*, in eV", "methods_and_checks": ["Plane-wave PAW DFT. rev-vdW-DF2 made the structures and vibrations, from starts that learned potentials proposed, and r²SCAN+rVV10, optB88-vdW and RPBE are single points on those structures. optB88-vdW is close kin to rev-vdW-DF2, so their agreement shows little, and RPBE has no dispersion, so it binds large fragments too weakly. A star marks what is adsorbed. Each fragment is alone in its cell on a clean face, where a film that grows is crowded and rough. Energies are electronic, with no zero-point energy unless they say so. Against 9 binding energies of H, O and small molecules on Ru, Rh and Ir, derived from measurements, the mean absolute error was 0.33 eV (29% of the mean size) in rev-vdW-DF2, 0.49 (43%) in r²SCAN+rVV10, 0.33 (29%) in optB88-vdW and 0.29 (25%) in RPBE. In rev-vdW-DF2, all of them were too strong. RPBE's error is mostly that of NH₃ and two alkanes, which it binds too weakly or not at all. In rev-vdW-DF2, 7 differences between them of over 0.2 eV (0.61 on average) were 25% off, and 100% had the right sign. So rev-vdW-DF2 missed our pass mark (0.2 eV and 25%, with differences under 50% off and 85% right in sign). Trends between faces are barely tested. No measured case had a halogen, a precursor or a large ligand, or was on Mo or a compound."], "members": [{"member": "Co(0001)", "rev-vdW-DF2": -1.94, "r²SCAN+rVV10": -2.29, "optB88-vdW": -1.98, "RPBE": 0.74}, {"member": "Cu(111)", "rev-vdW-DF2": -1.04, "r²SCAN+rVV10": -1.37, "optB88-vdW": -1.25, "RPBE": 0.47}, {"member": "Ir(111)", "rev-vdW-DF2": -2.21, "r²SCAN+rVV10": -2.77, "optB88-vdW": -2.25, "RPBE": 0.27}, {"member": "Mo(110)", "rev-vdW-DF2": -3.37, "r²SCAN+rVV10": -3.76, "optB88-vdW": -3.4, "RPBE": -0.72}, {"member": "Ni(111)", "rev-vdW-DF2": -1.93, "r²SCAN+rVV10": -2.49, "optB88-vdW": -2.0, "RPBE": 0.66}, {"member": "Pt(111)", "rev-vdW-DF2": -1.81, "r²SCAN+rVV10": -2.32, "optB88-vdW": -1.91, "RPBE": 0.43}, {"member": "Ru(0001)", "rev-vdW-DF2": -2.55, "r²SCAN+rVV10": -3.04, "optB88-vdW": -2.55, "RPBE": 0.18}], "agreement": {"margin": 0.05, "all methods but RPBE": {"on_each_member's_sign": {"agree": 7, "disagree": 0}, "on_each_pair's_order": {"agree": 19, "disagree": 0, "too_close_to_tell": 2}}, "all methods": {"on_each_member's_sign": {"agree": 1, "disagree": 6}, "on_each_pair's_order": {"agree": 15, "disagree": 4, "too_close_to_tell": 2}}, "r²SCAN+rVV10 against rev-vdW-DF2": {"on_each_member's_sign": {"agree": 7, "disagree": 0}, "on_each_pair's_order": {"agree": 19, "disagree": 0, "too_close_to_tell": 2}, "mean_difference": -0.456, "mean_absolute_difference_as_percent_of_the_mean_size": 21.5, "mean_absolute_difference_in_changes_between_members_as_percent_of_their_mean_size": 14.1}, "optB88-vdW against rev-vdW-DF2": {"on_each_member's_sign": {"agree": 7, "disagree": 0}, "on_each_pair's_order": {"agree": 20, "disagree": 0, "too_close_to_tell": 1}, "mean_difference": -0.07, "mean_absolute_difference_as_percent_of_the_mean_size": 3.3, "mean_absolute_difference_in_changes_between_members_as_percent_of_their_mean_size": 9.1}, "RPBE against rev-vdW-DF2": {"on_each_member's_sign": {"agree": 1, "disagree": 6}, "on_each_pair's_order": {"agree": 15, "disagree": 4, "too_close_to_tell": 2}, "mean_difference": 2.41, "mean_absolute_difference_as_percent_of_the_mean_size": 113.7, "mean_absolute_difference_in_changes_between_members_as_percent_of_their_mean_size": 53.8}}}]}